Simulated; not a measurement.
{"series": "Cr on Al's site in AlN, at each charge, as a scatterer of heat", "what_changes": "the charge", "about": "These values are gathered from the members' own records, and the series may have further members that aren't given here. A pair of members is compared in the methods that have both. The methods disagree on it if two put it in opposite orders, each by more than any stated margin, and it's otherwise too close to tell if one is within that margin. Signs are counted likewise. A percentage is null where the mean size is within the margin. Agreement between methods doesn't show that they're right.", "quantities": [{"quantity": "the thermal resistivity that 1e20 defects per cm³ add at 300 K, in m K/kW", "methods_and_checks": ["Each value is from VASP's force constants in that method, our T-matrix for one defect, and phono3py's Boltzmann equation, with our own sum over the three lowest branches. HSE06 and PBEsol take part of their force constants from r²SCAN, so the three aren't independent. Scattering by free carriers is left out, and for dopants that give them the measured added resistivity is typically four times r²SCAN's. For other impurities r²SCAN's is typically off by a factor of 1.6, either way. Both missed our pass mark of 1.5. Defects nearly always lower the conductivity, so the tally of signs says little here."], "members": [{"member": "a charge of +1", "r²SCAN": 1.93, "HSE06": 1.83, "PBEsol": 2.19}, {"member": "a charge of 0", "note": "It's rough in HSE06 and PBEsol, for a reason that its own record gives.", "r²SCAN": 4.23, "HSE06": 4.37, "PBEsol": 5.39}, {"member": "a charge of −1", "r²SCAN": 4.67, "HSE06": 4.38, "PBEsol": 5.63}], "agreement": {"all methods": {"on_each_member's_sign": {"agree": 3, "disagree": 0}, "on_each_pair's_order": {"agree": 3, "disagree": 0}}, "HSE06 against r²SCAN": {"on_each_member's_sign": {"agree": 3, "disagree": 0}, "on_each_pair's_order": {"agree": 3, "disagree": 0}, "mean_difference": -0.0833, "mean_absolute_difference_as_percent_of_the_mean_size": 4.9, "mean_absolute_difference_in_changes_between_members_as_percent_of_their_mean_size": 15.7}, "PBEsol against r²SCAN": {"on_each_member's_sign": {"agree": 3, "disagree": 0}, "on_each_pair's_order": {"agree": 3, "disagree": 0}, "mean_difference": 0.793, "mean_absolute_difference_as_percent_of_the_mean_size": 22.0, "mean_absolute_difference_in_changes_between_members_as_percent_of_their_mean_size": 32.8}}}, {"quantity": "the fall in the conductivity, as a mean over directions, at 300 K with 1e20 defects per cm³, in per cent", "methods_and_checks": ["Each value is from VASP's force constants in that method, our T-matrix for one defect, and phono3py's Boltzmann equation, with our own sum over the three lowest branches. HSE06 and PBEsol take part of their force constants from r²SCAN, so the three aren't independent. Scattering by free carriers is left out, and for dopants that give them the measured added resistivity is typically four times r²SCAN's. For other impurities r²SCAN's is typically off by a factor of 1.6, either way. Both missed our pass mark of 1.5. Defects nearly always lower the conductivity, so the tally of signs says little here."], "members": [{"member": "a charge of +1", "r²SCAN": 39.6, "HSE06": 38.0, "PBEsol": 40.3}, {"member": "a charge of 0", "note": "It's rough in HSE06 and PBEsol, for a reason that its own record gives.", "r²SCAN": 58.9, "HSE06": 59.3, "PBEsol": 62.4}, {"member": "a charge of −1", "r²SCAN": 61.3, "HSE06": 59.4, "PBEsol": 63.5}], "agreement": {"margin": 1.0, "all methods": {"on_each_member's_sign": {"agree": 3, "disagree": 0}, "on_each_pair's_order": {"agree": 2, "disagree": 0, "too_close_to_tell": 1}}, "HSE06 against r²SCAN": {"on_each_member's_sign": {"agree": 3, "disagree": 0}, "on_each_pair's_order": {"agree": 2, "disagree": 0, "too_close_to_tell": 1}, "mean_difference": -1.03, "mean_absolute_difference_as_percent_of_the_mean_size": 2.4, "mean_absolute_difference_in_changes_between_members_as_percent_of_their_mean_size": 10.6}, "PBEsol against r²SCAN": {"on_each_member's_sign": {"agree": 3, "disagree": 0}, "on_each_pair's_order": {"agree": 3, "disagree": 0}, "mean_difference": 2.13, "mean_absolute_difference_as_percent_of_the_mean_size": 4.0, "mean_absolute_difference_in_changes_between_members_as_percent_of_their_mean_size": 12.9}}}, {"quantity": "the guest's mean stiffness against being moved alone, as a change in per cent from that of the atom that it replaces", "methods_and_checks": ["Each value is from VASP's force constants in that method, our T-matrix for one defect, and phono3py's Boltzmann equation, with our own sum over the three lowest branches. HSE06 and PBEsol take part of their force constants from r²SCAN, so the three aren't independent. Scattering by free carriers is left out, and for dopants that give them the measured added resistivity is typically four times r²SCAN's. For other impurities r²SCAN's is typically off by a factor of 1.6, either way. Both missed our pass mark of 1.5."], "members": [{"member": "a charge of +1", "r²SCAN": 12.0, "HSE06": 17.0, "PBEsol": 12.0}, {"member": "a charge of 0", "note": "It's rough in HSE06 and PBEsol, for a reason that its own record gives.", "r²SCAN": -15.0, "HSE06": -14.0, "PBEsol": -20.0}, {"member": "a charge of −1", "r²SCAN": -52.0, "HSE06": -49.0, "PBEsol": -52.0}], "agreement": {"margin": 2.0, "all methods": {"on_each_member's_sign": {"agree": 3, "disagree": 0}, "on_each_pair's_order": {"agree": 3, "disagree": 0}}, "HSE06 against r²SCAN": {"on_each_member's_sign": {"agree": 3, "disagree": 0}, "on_each_pair's_order": {"agree": 3, "disagree": 0}, "mean_difference": 3.0, "mean_absolute_difference_as_percent_of_the_mean_size": 11.4, "mean_absolute_difference_in_changes_between_members_as_percent_of_their_mean_size": 6.2}, "PBEsol against r²SCAN": {"on_each_member's_sign": {"agree": 3, "disagree": 0}, "on_each_pair's_order": {"agree": 3, "disagree": 0}, "mean_difference": -1.67, "mean_absolute_difference_as_percent_of_the_mean_size": 6.3, "mean_absolute_difference_in_changes_between_members_as_percent_of_their_mean_size": 7.8}}}]}